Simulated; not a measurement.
{"formula": "PtIn2", "space_group": "Fm-3m", "property": "core-level shift in X-ray photoemission", "of": {"line": "Pt 4f", "reference": "platinum, in space group 225"}, "method": {"name": "r²SCAN without spin–orbit coupling, with a core electron lifted to the Fermi level on one atom in a supercell of 24 atoms, and the valence electrons relaxed (ΔSCF). Our own script subtracts the reference crystal's result", "program": "VASP 6.6.1", "known_error": "In our tests on 43 lines of metals it missed the measured shifts by 0.3 eV on average, and Pd's and Pt's in intermetallics were about 0.6 too high."}, "notes": ["A positive shift is a higher binding energy than the reference's. The initial-state part is from the level's depth in the ground state, and the screening part is positive where the hole is screened less well than in the reference. Satellites, vibrations and surfaces are left out.", "The level's depth is from the crystal's own cell, and the screening part from two runs of the supercell with the same settings, with the hole and without. There the hole's atom is a species of its own, and the others may have softer PAW files.", "The reference was calculated at its measured structure."], "values": {"binding_energy_from_the_fermi_level_eV": 71.77, "binding_energy_shift_eV": 0.7, "initial_state_part_eV": -0.07, "screening_part_eV": 0.77, "counted_from": "the Fermi level", "reference_counted_from": "the Fermi level"}, "structure": {"cell": {"a": 6.404}, "sites": [["Pt", "4a", 0, 0, 0], ["In", "8c", 0.25, 0.25, 0.25]], "relaxed_in": "r²SCAN", "starting_structure": "a measured one from the Crystallography Open Database"}, "ground_state": {"method": "r²SCAN", "program": "our DFT code", "energy_above_hull_meV_per_atom": 0, "magnetic_order": "none"}, "run_times": {"this_property": ["VASP, r²SCAN ground state with its core levels, 2 runs: 17 s (1 atom, 24×24×24 k-mesh) and 23 s (3 atoms, 15×15×15 k-mesh) on 16 vCPUs (AMD EPYC).", "VASP, r²SCAN ΔSCF core-level binding energy from a ground state and a core-hole run, 2 runs (4×4×4 k-mesh): 2.7 min (24 atoms) and 4.8 min (27 atoms) on 16 vCPUs (AMD EPYC).", "Together these used 2.2 vCPU-hours.", "Its runs, timed or not, include those on its reference."]}}